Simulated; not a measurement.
{"formula": "Cs2KReO4", "space_group": "I-4", "property": "refractive index and optical absorption", "method": {"name": "r²SCAN by independent particles, moved to HSE06's gap, without excitons, local fields, phonons or spin–orbit coupling", "program": "dft", "known_error": "In our tests on 54 crystals with direct gaps over 1.2 eV, it missed the refractive index measured below the gap by 3% on average, while Abbe numbers were about a quarter too high, and absorption near the edge was often only half the measured."}, "notes": ["If p, d or f levels of Re form a band edge, spin–orbit coupling mixes them, which can brighten a weak or forbidden transition, though not one that parity forbids.", "The onsets share the error of HSE06's gap. In our tests on 25 oxides of early transition metals to which it gave 2 to 4 eV, HSE06 missed the measured gap, mostly an edge of absorption, by 0.4 eV on average, and was usually too wide.", "Coordinates of k are in the reciprocal axes of the conventional cell.", "The remaining notes are on the crystal's structure and ground state.", "The gap in r²SCAN is typically 20 to 30% too narrow, by our tests."], "structure": {"cell": {"a": 6.646, "c": 8.05}, "sites": [["Cs", "2a", 0, 0, 0], ["Cs", "2c", 0, 0.5, 0.25], ["K", "2b", 0, 0, 0.5], ["Re", "2d", 0, 0.5, 0.75], ["O", "8g", 0.1612, 0.2917, 0.6891]], "relaxed_in": "r²SCAN", "starting_structure": "a calculated one from the Alexandria database"}, "values": {"refractive_index_at_long_wavelengths": 1.87, "electronic_permittivity": 3.51, "refractive_index_at_589_nm": 1.93, "refractive_index_at_589_nm_by_polarisation": {"across c": 1.95, "along c": 1.89}, "birefringence_at_long_wavelengths": 0.061, "birefringence_at_589_nm": 0.056, "abbe_number": 19, "onset_of_direct_absorption_at_1_per_μm_eV": 3.18, "onset_above_band_gap_eV": 0.24, "onset_of_direct_absorption_at_10_per_μm_eV": 4.59, "direct_absorption_at_589_nm_per_μm": 0, "efficiency_of_an_ideal_solar_cell_0.5_μm_thick_by_direct_absorption_percent": 2.4}, "ground_state": {"method": "r²SCAN", "program": "dft", "energy_above_hull_meV_per_atom": 8, "magnetic_order": "none"}, "notes_on_the_results": {"notes": ["Every transition is moved up by 0.95 eV, which makes the least direct gap 3.16 eV, as in HSE06. The band gap in HSE06 is 2.94 eV, and without phonons nothing is absorbed between the two.", "The transition across r²SCAN's least direct gap, at the zone-boundary point k = (0.5, 0, 0.5), is weak: its Kane energy 2|p|²/m is 0.03 eV, as a mean over polarisations (0.05 across c and 0.00 along c). The first transition at that point whose mean Kane energy is 1 eV or more lies 1.63 eV higher.", "The polarisations' onsets lie close together: their spread, from where one reaches 1 per μm to where all do, is 0.07 eV.", "Up to 10 eV, the mean ε₂, smoothed by 0.1 eV, has 7 peaks, of which the lowest in energy and the most prominent are 0.73 at 3.4 eV, 3.8 at 6.0 eV, 7.5 at 6.9 eV and 3.5 at 8.5 eV.", "Sunlight (AM1.5G) offers 2.2 mA/cm² above the band gap of 2.94 eV, of which a film 500 nm thick on a mirror, with no reflection at its front, absorbs 1.0 by direct transitions. With only the radiative loss of a perfect absorber with that gap, a film's efficiency would be 2.4%."]}, "run_times": {"this_property": ["HSE06 single point with band energies (8 atoms, 4×4×4 k-mesh, bands at 3 k-points): 26 s on 16 vCPUs (Intel Xeon).", "r²SCAN single point with independent-particle optics (8 atoms, 108 k-points, 72 bands, k·p interpolation between the k-points): 37 s on 4 vCPUs (Intel Xeon).", "r²SCAN single point with independent-particle optics (8 atoms, 108 k-points, 1 k-point for the optics, 19 empty bands): 16 s on 4 vCPUs (Intel Xeon).", "Together these used 10 vCPU-minutes."]}}